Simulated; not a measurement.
{"formula": "Ba3Ga4O9", "space_group": "P-1", "property": "spin–orbit splittings at the band edges", "method": {"name": "r²SCAN with spin–orbit coupling", "program": "dft", "known_error": "In our tests on 11 semiconductors with no atom heavier than tellurium, r²SCAN's split-off energies were typically 5% under the measured ones (in Carrier and Wei, arXiv:cond-mat/0403409), while its gaps are usually too narrow, and its spin splittings have had only one test against measurement (Sakano et al., arXiv:1205.3005)."}, "notes": ["The bands, and so the gap, were made self-consistent with spin–orbit coupling, with no atom moved.", "The crystal has an inversion, which with time reversal keeps every level twofold, so no band's spins are split.", "Coordinates of k are in the reciprocal axes of the conventional cell.", "The remaining notes are on the crystal's structure and ground state.", "The gap in r²SCAN is typically 20 to 30% too narrow, by our tests."], "structure": {"cell": {"a": 7.036, "b": 8.292, "c": 9.959, "alpha": 85.29, "beta": 73.96, "gamma": 73.74}, "sites": [["Ba", "2i", 0.053, 0.0558, 0.1884], ["Ba", "2i", 0.1789, 0.5629, 0.1584], ["Ba", "2i", 0.2962, 0.2181, 0.4654], ["Ga", "2i", 0.2592, 0.7321, 0.433], ["Ga", "2i", 0.3325, 0.5581, 0.7288], ["Ga", "2i", 0.407, 0.1803, 0.8032], ["Ga", "2i", 0.4356, 0.8171, 0.9127], ["O", "2i", 0.0348, 0.7996, 0.3651], ["O", "2i", 0.1925, 0.7173, 0.6246], ["O", "2i", 0.2211, 0.3786, 0.7754], ["O", "2i", 0.2638, 0.0286, 0.8887], ["O", "2i", 0.2846, 0.6718, 0.8927], ["O", "2i", 0.3048, 0.235, 0.1973], ["O", "2i", 0.3912, 0.5146, 0.361], ["O", "2i", 0.4122, 0.7927, 0.1027], ["O", "2i", 0.428, 0.8799, 0.3788]], "relaxed_in": "r²SCAN", "starting_structure": "a calculated one from the Materials Project"}, "values": {"r²SCAN_gap_without_the_coupling_eV": 3.62, "r²SCAN_gap_with_the_coupling_eV": 3.61, "valence_top_at": "near k = (0.5, 0.25, 0.62)", "conduction_bottom_at": "Γ", "valence_spin_splitting_meV": 0, "valence_spin_splitting_coefficient_α_eV_Å": 0, "conduction_spin_splitting_meV": 0, "conduction_spin_splitting_coefficient_α_eV_Å": 0}, "ground_state": {"method": "r²SCAN", "program": "dft", "energy_above_hull_meV_per_atom": 0, "magnetic_order": "none"}, "notes_on_the_results": {"notes": ["Without the coupling, neither edge is a threefold level that lies clear of the other bands, so no split-off energy is given."]}, "run_times": {"this_property": ["r²SCAN+SOC single point with band energies (32 atoms, 18 k-points, with a search for the band edges over many further k-points): 78 s on 16 vCPUs (AMD EPYC)."]}}